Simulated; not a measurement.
{"property": "binding energies and charge levels of a defect pair", "host": "β-Ga₂O₃", "formula": "Ga2O3", "space_group": "C2/m", "defect": "Al on a site of Ga next to a vacancy of Ga", "symbol": "Al_Ga–v_Ga", "method": "The defects' values and the gaps are calculated by DFT, and not measured. The main ones are the hybrid HSE06's, with PBE0's and r²SCAN's beside them where those were obtained. The program is the DFT code (and for some runs version 0.2.0), a plane-wave PAW code, at 420 eV, with one mean-value k-point in each supercell. In every functional the cell is held at r²SCAN's lattice, and the host's sites and the distances between them are r²SCAN's. At each charge r²SCAN relaxed many starts in the small cell (sites, bonds made or broken, spins and random moves), and the best of those in the main cell. HSE06 then relaxed the best few at the charges that might be stable, with further starts where a carrier might settle on one atom. PBE0, whose gap is wider, relaxed HSE06's lowest states again. Charged cells have Kumagai and Oba's correction (Phys. Rev. B 89, 195205), by our own code, with the static permittivity. Band edges are the perfect crystal's in the same functional, a hybrid's from a coarse mesh plus r²SCAN's change to a fine one, and they aren't shifted to the measured gap. As a check of the size, r²SCAN's lowest structures were relaxed again in the large cell. There is no spin–orbit coupling, dispersion term or vibrational energy. Each run's spin is collinear and fixed. Open shells with no net spin were tried only on dangling bonds in a covalent crystal, or where some moments had turned over by themselves. Holes on separate anions were mostly tried only with parallel spins, so their net spin is undecided.", "known_error": "Against 60 measured levels of pairs, most of them in Si and none a deep one in an oxide, this method's HSE06 missed by 0.09 eV on average and by at most 0.42, so close levels or spins may be in the wrong order, and 14 of the 60 came out metastable or at or beyond a band's edge. Against 18 measured binding energies HSE06 missed by 0.21 eV on average and by at most 0.74, nearly always binding too strongly. Other functionals' values weren't checked against measurements. Levels in wide-gap oxides and nitrides are probably less sure, since they move with the share of exact exchange. The large cell moved about 95% of r²SCAN's levels and bindings by 0.09 eV or less, though it tends to move a layered host's further. Searching 61 defects again, with three times the random moves, found a lower state in HSE06 for 5 of them, by 0.2 to 0.5 eV, and at 7 of 183 stable charges.", "definitions": "The two parts are nearest neighbours of their kinds of site, and an interstitial lies beside its partner or on an atom beside it. A binding energy is the separate parts' energy less the pair's, so it's positive where they attract. At a fixed charge the parts share it in the cheapest way that their counted states allow, which may leave a hole (h⁺) or an electron (e⁻) to the crystal. At a given Fermi level each has its own stable charge, and electrons come and go at that level. A neutral defect is the lowest of its neutral state and its charged ones with their carriers given to the crystal, at the band's edge or self-trapped. Each charge has the lowest sites, shape and spin that were found for it, so a level may join states on unlike sites. Levels are thermodynamic. Stable charges, structures and unlabelled values are HSE06's. A level at or just beyond an edge is of a localised state, and may lie inside the real gap, above all where HSE06's is too narrow. Another functional's values are for the same charges, from its own valence band, and may lie outside its own gap. They're left out where no such state was obtained in it, or its lowest isn't counted. A state isn't counted if a carrier has over 30% of its weight spread on the far half of the atoms, so shallow, hydrogen-like levels are missing, and such a donor or acceptor shows as charged across the gap. Nor is one in which the host breaks down at an extreme charge, by joining its anions with more holes than the parts bring or by further atoms leaving their sites, though most that have a milder charge's shape do count, as do most pairs with v_O at +2. Such states weren't searched in full. A state's energy is its cell's less the perfect cell's, with its electrons exchanged at the valence band's top and no reservoir for its atoms. Its nearest atoms are in Å from its middle. An atom's moment is the spin in its share of the cell, which can be a neighbour's dangling bond's. A small v is a vacancy.", "notes_with_values_in_HSE06_unless_they_name_another_method": ["Some of these results are doubtful; see the notes after them."], "band_gap_eV": {"HSE06": 4.18, "PBE0": 4.9, "r2SCAN": 3.03}, "binding_energies": {"at_fixed_charge": [{"reaction": "Al_Ga(0) + v_Ga(+1) → Al_Ga–v_Ga(+1)", "binding_eV": {"HSE06": -0.88, "PBE0": -0.88, "r2SCAN": -0.48, "r2SCAN_in_the_large_cell": -0.45}}, {"reaction": "Al_Ga(0) + v_Ga(0) → Al_Ga–v_Ga(0)", "binding_eV": {"HSE06": -0.09, "PBE0": -0.08, "r2SCAN": 0.12, "r2SCAN_in_the_large_cell": 0.12}}, {"reaction": "Al_Ga(0) + v_Ga(-1) → Al_Ga–v_Ga(-1)", "binding_eV": {"HSE06": 0.03, "PBE0": 0.03, "r2SCAN": 0.03, "r2SCAN_in_the_large_cell": 0.03}}, {"reaction": "Al_Ga(0) + v_Ga(-2) → Al_Ga–v_Ga(-2)", "binding_eV": {"HSE06": 0.06, "PBE0": 0.06, "r2SCAN": 0.05, "r2SCAN_in_the_large_cell": 0.06}}, {"reaction": "Al_Ga(0) + v_Ga(-3) → Al_Ga–v_Ga(-3)", "binding_eV": {"HSE06": 0.07, "PBE0": 0.06, "r2SCAN": 0.05, "r2SCAN_in_the_large_cell": 0.05}}], "by_fermi_level_in_HSE06": [{"fermi_level": "the host's own trapped hole's", "reaction": "Al_Ga(0) + v_Ga(+2) + e⁻ → Al_Ga–v_Ga(+1)", "doubt": "Undecided, since in HSE06 it would move by -0.7 eV with the rearranged states that aren't counted.", "binding_eV": {"HSE06": -1.0}}, {"fermi_level": "mid-gap", "reaction": "Al_Ga(0) + v_Ga(-2) → Al_Ga–v_Ga(-2)", "binding_eV": {"HSE06": 0.06}}, {"fermi_level": "the conduction band's bottom", "reaction": "Al_Ga(0) + v_Ga(-3) → Al_Ga–v_Ga(-3)", "binding_eV": {"HSE06": 0.07}}], "between_neutral_defects_in_HSE06": {"binding_eV": {"HSE06": -0.09}, "with_their_carriers_in_the_crystal": []}}, "stable_charges_in_HSE06": [1, 0, -1, -2, -3], "charge_transition_levels": [{"transition": "(+1/0)", "above_valence_band_eV": {"HSE06": 0.9, "PBE0": 1.28, "r2SCAN": 0.06, "r2SCAN_in_the_large_cell": 0.07}, "below_conduction_band_in_HSE06_eV": 3.28}, {"transition": "(0/-1)", "above_valence_band_eV": {"HSE06": 1.27, "PBE0": 1.65, "r2SCAN": 0.53, "r2SCAN_in_the_large_cell": 0.53}, "below_conduction_band_in_HSE06_eV": 2.91}, {"transition": "(-1/-2)", "above_valence_band_eV": {"HSE06": 2.03, "PBE0": 2.43, "r2SCAN": 1.29, "r2SCAN_in_the_large_cell": 1.25}, "below_conduction_band_in_HSE06_eV": 2.16}, {"transition": "(-2/-3)", "above_valence_band_eV": {"HSE06": 2.13, "PBE0": 2.52, "r2SCAN": 1.25, "r2SCAN_in_the_large_cell": 1.3}, "below_conduction_band_in_HSE06_eV": 2.05}], "parts_alone": {"Al_Ga": {"stable_charges_in_HSE06": [0], "charge_transition_levels": []}, "v_Ga": {"stable_charges_in_HSE06": [2, 1, -1, -2, -3], "charge_transition_levels": [{"transition": "(+2/+1)", "above_valence_band_eV": {"HSE06": 0.36, "PBE0": 0.74}, "below_conduction_band_in_HSE06_eV": 3.83}, {"transition": "(+1/-1)", "above_valence_band_eV": {"HSE06": 1.54, "PBE0": 1.92, "r2SCAN": 0.55, "r2SCAN_in_the_large_cell": 0.54}, "below_conduction_band_in_HSE06_eV": 2.64}, {"transition": "(-1/-2)", "above_valence_band_eV": {"HSE06": 2.06, "PBE0": 2.47, "r2SCAN": 1.3, "r2SCAN_in_the_large_cell": 1.28}, "below_conduction_band_in_HSE06_eV": 2.12}, {"transition": "(-2/-3)", "above_valence_band_eV": {"HSE06": 2.13, "PBE0": 2.52, "r2SCAN": 1.25, "r2SCAN_in_the_large_cell": 1.3}, "below_conduction_band_in_HSE06_eV": 2.05}], "levels_of_metastable_charges_between": [{"transition": "(+1/0)", "above_valence_band_eV": {"HSE06": 1.69, "PBE0": 2.08, "r2SCAN": 0.66, "r2SCAN_in_the_large_cell": 0.64}, "below_conduction_band_in_HSE06_eV": 2.49}, {"transition": "(0/-1)", "above_valence_band_eV": {"HSE06": 1.39, "PBE0": 1.76, "r2SCAN": 0.44, "r2SCAN_in_the_large_cell": 0.44}, "below_conduction_band_in_HSE06_eV": 2.8}]}}, "states": [{"method": "HSE06", "charge": 1, "stable_for_fermi_levels_eV": [0.0, 0.9], "net_spin_μB": 2, "structure": "One Al lies on a 6-fold site of Ga, with 6 O at 1.85 to 2.05 Å. A 4-fold site of Ga is empty, 3.34 Å from the Al. Its largest moments, in μB, are 0.94 on O, 0.88 on O, 0.88 on O and -0.86 on O. With opposed moments it may be a broken-symmetry stand-in, in which case the true spin state and the gaps to other spins may differ.", "energy_eV": {"HSE06": 7034.823}, "of_which_Kumagai_Oba_correction_eV": -0.06, "nearest_atoms": ["Al -1.64 0.00 0.30", "O 2.65 1.49 0.09", "O 2.65 -1.49 0.08", "O -3.47 0.00 0.01", "O -1.29 1.46 -0.81", "O -1.29 -1.46 -0.82", "O 1.15 -0.01 -2.11", "O 0.13 0.00 1.08", "O -1.75 -1.46 1.71", "O -1.76 1.47 1.72"], "next_state_found": {"method": "HSE06", "higher_by_eV": {"HSE06": 0.02}, "net_spin_μB": 4, "structure": "One Al lies on a 6-fold site of Ga, with 6 O at 1.85 to 2.04 Å. A 4-fold site of Ga is empty, 3.34 Å from the Al. Its largest moments, in μB, are 0.94 on O, 0.89 on O, 0.89 on O and 0.85 on O."}}, {"method": "HSE06", "charge": 0, "stable_for_fermi_levels_eV": [0.9, 1.27], "net_spin_μB": 3, "structure": "One Al lies between the sites, with 6 O at 1.84 to 1.97 Å. A 4-fold site of Ga is empty, 1.81 Å from the Al. A 4-fold site of Ga is empty, 1.81 Å from the Al. The two empty sites are 3.61 Å apart. Its largest moments, in μB, are 0.94 on O, 0.94 on O, 0.51 on O and 0.49 on O.", "energy_eV": {"HSE06": 7035.722}, "of_which_Kumagai_Oba_correction_eV": 0, "nearest_atoms": ["Al 0.00 0.08 0.00", "O 0.32 1.35 -1.29", "O -0.33 1.35 1.29", "O 0.26 -1.50 -1.08", "O -0.26 -1.50 1.09", "O -1.20 -0.03 -3.49", "O 1.20 -0.05 3.49", "O 1.96 -0.03 0.21", "O -1.96 -0.04 -0.21"], "next_state_found": {"method": "HSE06", "higher_by_eV": {"HSE06": 0.0}, "net_spin_μB": 1, "structure": "One Al lies between the sites, with 6 O at 1.84 to 1.97 Å. A 4-fold site of Ga is empty, 1.81 Å from the Al. A 4-fold site of Ga is empty, 1.81 Å from the Al. The two empty sites are 3.61 Å apart. Its largest moments, in μB, are 0.94 on O, -0.94 on O, 0.50 on O and 0.49 on O. With opposed moments it may be a broken-symmetry stand-in, in which case the true spin state and the gaps to other spins may differ."}}, {"method": "HSE06", "charge": -1, "stable_for_fermi_levels_eV": [1.27, 2.03], "net_spin_μB": 2, "structure": "One Al lies between the sites, with 6 O at 1.91 to 1.98 Å. A 4-fold site of Ga is empty, 1.80 Å from the Al. A 4-fold site of Ga is empty, 1.81 Å from the Al. The two empty sites are 3.61 Å apart. Its largest moments, in μB, are 0.93 on O and 0.93 on O.", "energy_eV": {"HSE06": 7036.995}, "of_which_Kumagai_Oba_correction_eV": 0.363, "nearest_atoms": ["Al 0.00 0.00 0.00", "O -0.33 1.38 1.28", "O 0.33 -1.38 -1.27", "O -0.33 -1.38 1.28", "O 0.33 1.39 -1.27", "O 1.97 0.00 0.21", "O -1.97 0.00 -0.21", "O 1.23 -0.01 3.52", "O -1.23 0.01 -3.52"], "next_state_found": {"method": "HSE06", "higher_by_eV": {"HSE06": 0.49}, "net_spin_μB": 2, "structure": "One Ga lies between the sites, with 6 O at 1.91 to 2.05 Å. One Al lies between the sites, with 6 O at 1.82 to 2.08 Å. A 4-fold site of Ga is empty, 1.88 Å from the Ga and 1.96 Å from the Al. A 4-fold site of Ga is empty, 4.54 Å from the Ga and 1.66 Å from the Al. A 4-fold site of Ga is empty, 1.73 Å from the Ga and 4.63 Å from the Al. Those two atoms are 3.12 Å apart. Its largest moments, in μB, are 0.93 on O and 0.86 on O."}}, {"method": "HSE06", "charge": -2, "stable_for_fermi_levels_eV": [2.03, 2.13], "net_spin_μB": 1, "structure": "One Ga lies between the sites, with 6 O at 1.92 to 2.05 Å. One Al lies between the sites, with 6 O at 1.82 to 2.10 Å. A 4-fold site of Ga is empty, 1.87 Å from the Ga and 1.98 Å from the Al. A 4-fold site of Ga is empty, 4.53 Å from the Ga and 1.64 Å from the Al. A 4-fold site of Ga is empty, 1.74 Å from the Ga and 4.65 Å from the Al. Those two atoms are 3.14 Å apart. Its largest moments, in μB, are 0.93 on O.", "energy_eV": {"HSE06": 7039.021}, "of_which_Kumagai_Oba_correction_eV": 0.955, "nearest_atoms": ["Ga -0.55 -0.01 1.44", "Al 0.20 0.01 -1.60", "O -0.22 1.34 -0.05", "O -0.23 -1.34 -0.05", "O 1.87 0.00 -0.90", "O 0.41 -1.45 -2.76", "O -0.92 1.44 2.63", "O 0.41 1.46 -2.76", "O -0.91 -1.47 2.63", "O -1.58 0.01 -2.11", "O 0.64 -0.02 4.88", "O 1.44 0.00 1.65", "O -2.58 0.00 1.17", "O 2.95 0.00 -4.03"], "next_state_found": {"method": "HSE06", "higher_by_eV": {"HSE06": 0.04}, "net_spin_μB": 1, "structure": "One Ga lies between the sites, with 6 O at 1.87 to 2.20 Å. One Ga lies between the sites, with 6 O at 1.92 to 2.05 Å. One Al lies on a 6-fold site of Ga, with 6 O at 1.86 to 2.07 Å. A 4-fold site of Ga is empty, 1.57 Å from the Ga, 4.55 Å from the Ga and 6.82 Å from the Al. A 4-fold site of Ga is empty, 2.05 Å from the Ga, 1.87 Å from the Ga and 3.47 Å from the Al. A 4-fold site of Ga is empty, 4.70 Å from the Ga, 1.74 Å from the Ga and 3.37 Å from the Al. Its largest moments, in μB, are 0.93 on O."}}, {"method": "HSE06", "charge": -3, "stable_for_fermi_levels_eV": [2.13, 4.18], "net_spin_μB": 0, "structure": "One Al lies between the sites, with 6 O at 1.86 to 1.95 Å. A 4-fold site of Ga is empty, 1.81 Å from the Al. A 4-fold site of Ga is empty, 1.81 Å from the Al. The two empty sites are 3.62 Å apart.", "energy_eV": {"HSE06": 7041.153}, "of_which_Kumagai_Oba_correction_eV": 1.879, "nearest_atoms": ["Al 0.00 0.00 0.00", "O -0.30 -1.41 1.32", "O 0.30 1.41 -1.31", "O -0.29 1.42 1.31", "O 0.29 -1.42 -1.31", "O -1.75 0.00 -0.66", "O 1.75 0.00 0.66", "O -2.83 -0.01 2.58", "O 2.83 0.01 -2.59"], "next_state_found": {"method": "HSE06", "higher_by_eV": {"HSE06": 0.04}, "net_spin_μB": 0, "structure": "One Ga lies between the sites, with 6 O at 1.92 to 2.03 Å. One Al lies on a 6-fold site of Ga, with 6 O at 1.83 to 2.04 Å. A 4-fold site of Ga is empty, 1.81 Å from the Ga and 3.35 Å from the Al. A 4-fold site of Ga is empty, 1.82 Å from the Ga and 3.38 Å from the Al. The two empty sites are 3.62 Å apart. Those two atoms are 2.80 Å apart."}}], "search": {"charges_tried": [-5, -4, -3, -2, -1, 0, 1, 2], "r2SCAN_relaxations_in_the_small_cell": 554, "r2SCAN_relaxations_in_the_main_cell": 52, "HSE06_relaxations": 50}, "host_crystal": {"lattice": "relaxed in r²SCAN", "primitive_cell_Å": ["0.0000 3.0389 0.0000", "-1.3883 0.0000 5.6397", "6.1273 -1.5195 0.0024"], "atoms_Å": ["Ga 0.7000 0.0000 1.6630", "Ga 4.0390 1.5195 3.9792", "Ga 3.9246 0.0000 1.0480", "Ga 0.8144 1.5195 4.5941", "O 1.1667 0.0000 3.4363", "O 3.5723 1.5195 2.2059", "O 2.0360 0.0000 0.3591", "O 2.7030 1.5195 5.2830", "O 5.0319 0.0000 4.2674", "O -0.2929 1.5195 1.3748"], "static_permittivity_in_r2SCAN_xx_yy_zz": [10.2, 10.4, 12.2], "supercells": {"small": {"atoms": 80, "nearest_image_Å": 9.5}, "main": {"atoms": 170, "nearest_image_Å": 12.6, "matrix": [[-2, -2, -1], [-4, 1, 0], [1, -1, -2]], "k_point": [0.23, -0.188, -0.083]}, "large": {"atoms": 340, "nearest_image_Å": 16.3}}}, "notes_on_the_results": {"notes_with_values_in_HSE06_unless_they_name_another_method": ["Al_Ga–v_Ga(+1) is metastable: in r²SCAN the same atoms are 0.41 eV lower as another defect, which isn't counted and wasn't itself searched. There: One O lies 0.87 Å from a 4-fold site of Ga, with 2 O at 1.43 to 1.48 Å. One Al lies on a 6-fold site of Ga, with 6 O at 1.84 to 2.08 Å. A 3-fold site of O is empty, 1.85 Å from the O and 4.44 Å from the Al. Those two atoms are 4.00 Å apart.", "Al_Ga–v_Ga(+1) has another spin within 0.1 eV, so its spin is undecided.", "Al_Ga–v_Ga(0) has another spin within 0.1 eV, so its spin is undecided.", "Al_Ga–v_Ga(-2) has more of the host's atoms off their sites than at -3, so its further carriers may be held by the rearranged host as much as by the defect.", "In r²SCAN, at some Fermi levels, the atoms of Al_Ga–v_Ga are lower as another defect of charge +1, which isn't counted. There: One O lies 0.87 Å from a 4-fold site of Ga, with 2 O at 1.43 to 1.48 Å. One Al lies on a 6-fold site of Ga, with 6 O at 1.84 to 2.08 Å. A 3-fold site of O is empty, 1.85 Å from the O and 4.44 Å from the Al. Those two atoms are 4.00 Å apart.", "v_Ga(+2) is metastable: in r²SCAN the same atoms are 1.02 eV lower as another defect, which isn't counted and wasn't itself searched. There: One O lies 0.50 Å from a 4-fold site of Ga, with 2 O at 1.31 to 1.42 Å. A 3-fold site of O is empty, 1.91 Å from the O. Of the host's other atoms, these have drawn together: Ga–O from 3.29 to 2.23 Å. Its largest moments, in μB, are 0.39 on O, 0.32 on O, 0.11 on O and 0.10 on O.", "v_Ga(+2) has another spin within 0.1 eV, so its spin is undecided.", "v_Ga(+2) has more bonds between the host's anions than at -3, so its further holes may be held by the rearranged host as much as by the defect.", "v_Ga(+1) is metastable: in r²SCAN the same atoms are 0.23 eV lower as another defect, which isn't counted and wasn't itself searched. There: One O lies 0.60 Å from a 4-fold site of Ga, with 1 O at 1.26 Å. A 3-fold site of O is empty, 1.71 Å from the O. Its largest moments, in μB, are 1.00 on O, 0.52 on O and 0.28 on O.", "v_Ga(+1) has more bonds between the host's anions than at -3, so its further holes may be held by the rearranged host as much as by the defect.", "v_Ga(-2) has more of the host's atoms off their sites than at -3, so its further carriers may be held by the rearranged host as much as by the defect.", "In r²SCAN, at some Fermi levels, the atoms of v_Ga are lower as another defect of charge +2, which isn't counted. There: One O lies 0.50 Å from a 4-fold site of Ga, with 2 O at 1.31 to 1.42 Å. A 3-fold site of O is empty, 1.91 Å from the O. Of the host's other atoms, these have drawn together: Ga–O from 3.29 to 2.23 Å. Its largest moments, in μB, are 0.39 on O, 0.32 on O, 0.11 on O and 0.10 on O.", "v_Ga(+2) has a state in which atoms of the host have joined or left their sites to take the further holes, which isn't counted. It would lie under the less positive charges for a Fermi level below 1.06 eV. The state that is given lies 0.71 eV above it.", "In HSE06 the host traps a hole by itself, 0.24 eV from the band's edge, so a further one that a defect holds no more than 0.05 eV deeper isn't counted."]}, "run_times": ["search of many r²SCAN relaxations, four at a time, in the small cell, 12 runs (79 to 80 atoms): 651 to 3,541 s each on 16 vCPUs (AMD EPYC, Intel Xeon).", "r²SCAN relaxation, in the main cell, 53 runs: 52 to 525 s each on 8 vCPUs (AMD EPYC, Intel Xeon).", "HSE06 band edges, in the primitive cell (10 atoms): 16 s on 32 vCPUs (AMD EPYC).", "r²SCAN band edges, in the primitive cell, 2 runs (10 atoms): 4 to 44 s each on 32 vCPUs (AMD EPYC).", "HSE06 relaxation, in the main cell, 51 runs: 6 to 517 s each on one H100.", "r²SCAN relaxation, in the large cell: 58 s on 32 vCPUs (AMD EPYC).", "r²SCAN relaxation, in the large cell, 6 runs: 6 to 14 s each on one H100.", "PBE0 relaxation, in the main cell, 7 runs: 6 to 106 s each on one H100.", "PBE0 band edges, in the primitive cell (10 atoms): 13 s on 32 vCPUs (AMD EPYC)."]}